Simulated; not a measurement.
{"property": "core-level binding energies and their shifts (XPS)", "surface": "hydroxylated monoclinic ZrO₂(-111), with 4.5 bridging OH per nm²", "species": "What this step leaves on the surface.", "step": "Later ligand exchange, on hydroxylated monoclinic ZrO₂(-111), with 4.5 bridging OH per nm²: first ZrCp(NMe₂)₃ binds at O–H and loses NMe₂ as HNMe₂; and in this step the grafted group loses NMe₂ as HNMe₂ to another O–H", "equation": "O–H* + O–Zr(C₅H₅)(NMe₂)₂* → (O)₂Zr(C₅H₅)(NMe₂)* + HNMe₂", "notation": "A star marks what is bound to the surface. The atoms before a grafted atom count the surface's hydrogens that its ligands have taken, and it may be bonded to more. Cp is cyclopentadienyl and NMe₂ is dimethylamido.", "molecules": ["ZrCp(NMe₂)₃, (cyclopentadienyl)tris(dimethylamido)zirconium", "HNMe₂, dimethylamine"], "structure_from": "r²SCAN+rVV10 in our DFT code relaxed it, after a search with a learned potential. In that functional the step's energy is +0.66 eV, where a negative one is downhill. That doesn't show that the step occurs, and the product may have lower forms.", "series": ["Core levels after a step on several surfaces: first ZrCp(NMe₂)₃ binds at X–H and loses NMe₂ as HNMe₂; and in this step the grafted group loses NMe₂ as HNMe₂ to another X–H, changing the surface", "Core levels after a step on hydroxylated monoclinic ZrO₂(-111), with 4.5 bridging OH per nm²: first a precursor of Zr binds at O–H and loses NMe₂ as HNMe₂; and in this step the grafted group loses NMe₂ as HNMe₂ to another O–H, changing the rest of the precursor", "Core levels after a step on hydroxylated monoclinic ZrO₂(-111), with 4.5 bridging OH per nm²: ZrCp(NMe₂)₃ loses one NMe₂ after another, the first as it arrives from the gas, changing the number of ligands already lost"], "slab": "The slab was cut from the bulk crystal, with 3 trilayers, of which the lowest is held. Water was split on it, at places that were sought with the learned potential PET-MAD and ranked in r²SCAN+rVV10. Its back has the same ending, which is held too. Here its cell has 78 O, 37 Zr, 21 H, 7 C and N in all, on 1.33 nm², which makes 0.75 of the added species per nm². Every OH bridges two Zr, whereas half of those on the like face of HfO₂ are terminal, so the two differ in their sites as well as their cation.", "definition": "A binding energy is the energy that takes one electron out of that atom's core shell, with the other electrons relaxed and the nuclei held, as in the main line of an X-ray photoelectron spectrum (XPS). It counts from the clean face's vacuum level, with the substrate's own lines held where they are on the clean face, as spectra are aligned in practice. A measured spectrum counts from the sample's Fermi level, and so lies several eV lower, so it's the distances between the lines here, the substrate's included, that compare with one. A shift is this line less the other, so that a positive one is a higher binding energy. Its initial-state part is the change in the depth of the shell's Kohn–Sham level without a hole, and its final-state part is the rest, which is negative where the hole is better screened. Satellites, multiplets and vibrations are left out.", "method": "Plane-wave PAW DFT in VASP 6.6.1, in r²SCAN, HSE06 and PBEsol, all on that one structure, with a cutoff of 450 eV, real-space projectors, Gaussian smearing of 0.05 eV, the Γ point, and the Coulomb kernel cut off across the vacuum. The PAW files are O, Zr_sv, H, C and N_GW. Each energy is the difference of two self-consistent total energies, with and without the hole (ΔSCF). The hole is spherical and has no spin, and the rest of the core is frozen. The runs have no spin. The electron leaves the slab. Our own classical correction turns the thin slab, with a hole in every cell, into a thick solid with one hole. It treats the hole as a charge in a layered dielectric (after Komsa and Pasquarello, Phys. Rev. Lett. 110, 095505, 2013), whose permittivity is the slab's own answer to a field in r²SCAN. With a hole the bands' fillings are held, with few or no empty bands, so VASP's warnings of too few bands and of their order are expected. The energy is minimised until a step gains under 3 meV, or for at most 16 steps (twice, if those still gain over 30), in PBEsol from the ground state's orbitals, and then in each other functional from the last one's. That aims at the state which grows out of the ground state, though where the hole pulls an empty level down, electrons can drift into it. Charges are Bader's, from critic2, and count the hole's own. They're only a rough guide to a shift, since a hole makes its atom's basin swell, and the border between two atoms of one element moves easily. So a species' gain of Bader electrons overstates what the hole draws from the slab, most of all where its atom is bonded to the surface. A bond here is a distance within about 0.4 Å of the sum of two covalent radii.", "scale": "The calculation gives only differences, so each functional is made to match one measured line of each element, which no shift depends on: Zr 3d5/2 at 178.8 eV from the Fermi level in zirconium (as given by the X-Ray Data Booklet), with HSE06 made to match r²SCAN on ZrCl4 gas instead; N 1s at 405.52 eV in NH3 gas (as given by Jana and Herbert, 2023); C 1s at 290.84 eV in CH4 gas (as given by Wang and Chong, 2025); O 1s at 539.9 eV in H2O gas (as given by Ozaki et al., 2016). ", "known_errors": "Our lab check was on OH, water and small molecules on oxides, half of them on TiO₂. r²SCAN missed 14 measured shifts between two lines of one element in one sample by 0.30 eV on average, or 11% of their mean size (HSE06 by 0.31 eV and PBEsol by 0.29 eV), and by 1.1 at most, and had the right sign in 14 of the 14 of 0.2 eV or more. It missed 4 distances between lines of unlike elements by 0.34 eV on average, or 0.16% (HSE06 by 0.26 eV and PBEsol by 0.53 eV), and by 0.5 at most. That met our own marks. It had no case like this one, with such a species on this sort of substrate, so these values' errors may be larger. A transition metal's own line in a compound is less sure: r²SCAN missed 6 measured shifts of Ti, Cr, Fe and Co between gases by 0.45 eV on average, or 18% (HSE06 by 0.30 eV). The scale of Zr is set in a metallic crystal, and carries over to other materials less well. On such scales r²SCAN's binding energies of gases were off from measurements by -0.1 to +0.1 eV for Sn, -1.2 to -0.3 eV for Ti, -1.1 to -0.3 eV for Cr, +0.3 to +0.4 eV for Fe and +0.2 to +0.9 eV for Co (at most 0.3%), and no other element was tested. A distance between such a line and another element's has that error too, and shifts between like compounds should be surer. On the molecules by which we chose the PAW files, r²SCAN's shifts differed on average from those of all-electron PySCF, whose whole core relaxes, by 0.05 eV for Zr (2%; 4 molecules; 0.05 eV in the final-state part alone), 0.04 eV for N (1%; 8 molecules; 0.02 eV in the final-state part alone), 0.05 eV for C (1%; 10 molecules; 0.03 eV in the final-state part alone) and 0.03 eV for O (2%; 8 molecules; 0.05 eV in the final-state part alone). In tests on a few insulators and semiconductors, a line moved by 0.03 eV on average and 0.16 at most with the holes twice as far apart, at the same coverage (21 holes, in PBEsol); by 0.03 eV on average and 0.10 at most with a thicker slab (9 holes, in PBEsol); by 0.01 eV on average and 0.08 at most with a finer k-mesh (15 holes, in PBEsol); by 0.03 eV on average and 0.13 at most with a cutoff of 600 eV and exact projectors (9 holes, in r²SCAN). Between our thin slabs of one compound, the distance of the substrate's own lines from each other varies by up to about 0.4 eV (0.7 in SrTiO₃). No shift of a surface species from a free molecule was checked against measurements, and such a one also has the error of the face's vacuum level. The lines are for this coverage, and include the field of the species in the other cells. In three PBEsol tests outside metals, a quarter of the coverage moved a line by 0.14 to 0.37 eV, or 14 to 27% of the species' change to the vacuum level. A line also depends on its structure: bonds 0.02 Å shorter moved one molecule's Hf 4f by 0.22 eV.", "not_calculated": "The lines of 3 further sorts of atom in or beside the species.", "substrate": {"about": "Its own lines are of a hole on one atom near the clean slab's middle, which is only 5 Å under its outermost atoms, moved by their initial-state shifts to the mean of that element's atoms there.", "binding_energy_eV": {"Zr 3d5/2": {"r²SCAN": 186.1, "HSE06": 186.12, "PBEsol": 185.78}, "O 1s": {"r²SCAN": 534.66, "HSE06": 534.63, "PBEsol": 534.83}}, "standard_deviation_of_those_atoms'_levels_in_r²SCAN_eV": {"Zr": 0.05, "O": 0.22}, "electronic_permittivity_in_the_slab's_middle_in_r²SCAN": 4.9, "change_of_the_vacuum_level_from_the_clean_face's_in_r²SCAN_eV": 0.07}, "lines": [{"line": "Zr 3d5/2", "atom": "Zr1", "which_is": "Zr in C7H11NZr, bonded to N and 5 C, and to 3 O of the surface", "atoms_like_it_with_itself": 1, "bond_lengths_ang": {"N": [2.23], "C": [2.54, 2.55, 2.56, 2.58, 2.58], "surface O": [1.95, 2.0, 2.53]}, "height_over_the_clean_face's_outermost_heavy_atom_ang": 1.1, "binding_energy_eV": {"r²SCAN": 185.58, "HSE06": 185.52, "PBEsol": 185.33}, "shifts": [{"from": "the substrate's own line", "eV": {"r²SCAN": -0.53, "HSE06": -0.61, "PBEsol": -0.45}, "initial-state_part_in_r²SCAN_eV": -0.45, "final-state_part_in_r²SCAN_eV": -0.08}, {"from": "free ZrCp(NMe2)3's Zr bonded to 3 N and 5 C", "eV": {"r²SCAN": 0.12, "HSE06": 0.12, "PBEsol": 0.14}, "initial-state_part_in_r²SCAN_eV": 0.93, "final-state_part_in_r²SCAN_eV": -0.81}], "in_r²SCAN": {"bader_charge_without_and_with_the_hole_e": [2.4, 2.33], "species'_gain_of_bader_electrons_with_the_hole": 0.5, "correction_for_the_hole's_images_already_included_eV": 2.68}}, {"line": "N 1s", "atom": "N2", "which_is": "N in C7H11NZr, bonded to 2 C and Zr, and to Zr of the surface", "atoms_like_it_with_itself": 1, "bond_lengths_ang": {"C": [1.46, 1.47], "Zr": [2.23], "surface Zr": [2.4]}, "height_over_the_clean_face's_outermost_heavy_atom_ang": 1.1, "binding_energy_eV": {"r²SCAN": 402.55, "HSE06": 402.63, "PBEsol": 402.75}, "shifts": [{"from": "free ZrCp(NMe2)3's N bonded to 2 C and Zr (the mean of 3 such atoms, at 402.79 eV in r²SCAN, which lie from 402.59 to 402.92)", "eV": {"r²SCAN": -0.24, "HSE06": -0.18, "PBEsol": -0.24}, "initial-state_part_in_r²SCAN_eV": 0.78, "final-state_part_in_r²SCAN_eV": -1.02}], "in_r²SCAN": {"bader_charge_without_and_with_the_hole_e": [-1.3, -1.21], "species'_gain_of_bader_electrons_with_the_hole": 0.25, "correction_for_the_hole's_images_already_included_eV": 2.64}}, {"line": "C 1s", "atom": "C3", "which_is": "C in C7H11NZr, bonded to 3 H and N", "atoms_like_it_with_itself": 2, "bond_lengths_ang": {"H": [1.09, 1.1, 1.1], "N": [1.47]}, "height_over_the_clean_face's_outermost_heavy_atom_ang": 1.7, "binding_energy_eV": {"r²SCAN": 289.91, "HSE06": 289.94, "PBEsol": 289.88}, "shifts": [{"from": "free ZrCp(NMe2)3's C bonded to 3 H and N", "eV": {"r²SCAN": -0.9, "HSE06": -0.87, "PBEsol": -0.92}, "initial-state_part_in_r²SCAN_eV": 0.17, "final-state_part_in_r²SCAN_eV": -1.07}], "in_r²SCAN": {"bader_charge_without_and_with_the_hole_e": [0.31, -0.79], "species'_gain_of_bader_electrons_with_the_hole": 0.17, "range_of_the_like_atoms'_initial-state_shifts_from_this_one_eV": [0.0, 0.31], "correction_for_the_hole's_images_already_included_eV": 2.71}}, {"line": "C 1s", "atom": "C4", "which_is": "C in C7H11NZr, bonded to H, 2 C and Zr", "atoms_like_it_with_itself": 5, "bond_lengths_ang": {"H": [1.08], "C": [1.41, 1.42], "Zr": [2.54]}, "height_over_the_clean_face's_outermost_heavy_atom_ang": 2.5, "binding_energy_eV": {"r²SCAN": 289.02, "HSE06": 289.12, "PBEsol": 289.09}, "shifts": [{"from": "free ZrCp(NMe2)3's C bonded to H, 2 C and Zr", "eV": {"r²SCAN": -0.82, "HSE06": -0.83, "PBEsol": -0.8}, "initial-state_part_in_r²SCAN_eV": 0.05, "final-state_part_in_r²SCAN_eV": -0.87}], "in_r²SCAN": {"bader_charge_without_and_with_the_hole_e": [-0.15, -1.28], "species'_gain_of_bader_electrons_with_the_hole": 0.2, "range_of_the_like_atoms'_initial-state_shifts_from_this_one_eV": [-0.08, 0.12], "correction_for_the_hole's_images_already_included_eV": 2.83}}, {"line": "Zr 3d5/2", "atom": "Zr5", "which_is": "surface Zr bonded to 6 O, and to N of the species", "atoms_like_it_with_itself": 1, "bond_lengths_ang": {"O": [2.08, 2.13, 2.15, 2.18, 2.23, 2.25], "species N": [2.4]}, "height_over_the_clean_face's_outermost_heavy_atom_ang": -1.3, "binding_energy_eV": {"r²SCAN": 186.08, "HSE06": 186.1, "PBEsol": 185.77}, "shifts": [{"from": "the substrate's own line", "eV": {"r²SCAN": -0.02, "HSE06": -0.03, "PBEsol": -0.01}, "initial-state_part_in_r²SCAN_eV": 0.02, "final-state_part_in_r²SCAN_eV": -0.04}], "in_r²SCAN": {"bader_charge_without_and_with_the_hole_e": [2.63, 2.65], "correction_for_the_hole's_images_already_included_eV": 2.41}}, {"line": "O 1s", "atom": "O6", "which_is": "surface O bonded to Zr, and to Zr of the species", "atoms_like_it_with_itself": 1, "bond_lengths_ang": {"Zr": [2.04], "species Zr": [1.95]}, "hydrogen_bonds": ["accepted from O, 2.00 Å from the H"], "height_over_the_clean_face's_outermost_heavy_atom_ang": 0.5, "binding_energy_eV": {"r²SCAN": 533.71, "HSE06": 533.64, "PBEsol": 533.92}, "shifts": [{"from": "the substrate's own line", "eV": {"r²SCAN": -0.95, "HSE06": -0.99, "PBEsol": -0.91}, "initial-state_part_in_r²SCAN_eV": -0.9, "final-state_part_in_r²SCAN_eV": -0.05}], "in_r²SCAN": {"bader_charge_without_and_with_the_hole_e": [-1.25, -0.77], "correction_for_the_hole's_images_already_included_eV": 2.55}}, {"line": "O 1s", "atom": "O7", "which_is": "surface O bonded to 2 Zr, and to Zr of the species", "atoms_like_it_with_itself": 1, "bond_lengths_ang": {"Zr": [2.11, 2.25], "species Zr": [2.0]}, "height_over_the_clean_face's_outermost_heavy_atom_ang": -0.3, "binding_energy_eV": {"r²SCAN": 534.51, "HSE06": 534.48, "PBEsol": 534.69}, "shifts": [{"from": "the substrate's own line", "eV": {"r²SCAN": -0.15, "HSE06": -0.15, "PBEsol": -0.14}, "initial-state_part_in_r²SCAN_eV": -0.13, "final-state_part_in_r²SCAN_eV": -0.02}], "in_r²SCAN": {"bader_charge_without_and_with_the_hole_e": [-1.29, -0.8], "correction_for_the_hole's_images_already_included_eV": 2.5}}, {"line": "O 1s", "atom": "O8", "which_is": "surface O bonded to 3 Zr, and to Zr of the species", "atoms_like_it_with_itself": 1, "bond_lengths_ang": {"Zr": [2.12, 2.23, 2.39], "species Zr": [2.53]}, "height_over_the_clean_face's_outermost_heavy_atom_ang": -0.9, "binding_energy_eV": {"r²SCAN": 534.36, "HSE06": 534.35, "PBEsol": 534.54}, "shifts": [{"from": "the substrate's own line", "eV": {"r²SCAN": -0.3, "HSE06": -0.28, "PBEsol": -0.29}, "initial-state_part_in_r²SCAN_eV": -0.15, "final-state_part_in_r²SCAN_eV": -0.15}], "in_r²SCAN": {"bader_charge_without_and_with_the_hole_e": [-1.36, -0.84], "correction_for_the_hole's_images_already_included_eV": 2.42}}], "agreement_of_the_functionals": {"shifts_whose_sign_they_agree_on": 8, "shifts_whose_sign_they_disagree_on": 0, "other_shifts_within_0.1_eV_of_zero_in_one_or_more": 1, "their_mean_span": "0.05 eV, or 11% of the shifts' mean size"}, "clean_face's_top_atoms'_binding_energies_in_r²SCAN_eV": ["O bonded to H and 2 Zr, 0.0 Å deep: 535.68", "O bonded to H and 2 Zr, 0.3 Å deep: 536.22", "Zr bonded to 7 O, 1.2 Å deep: 186.55", "O bonded to 3 Zr, 1.2 Å deep: 534.07", "Zr bonded to 6 O, 1.7 Å deep: 185.88", "O bonded to 4 Zr, 2.6 Å deep: 534.58", "Zr bonded to 7 O, 2.0 Å deep: 186.24", "O bonded to 3 Zr, 1.8 Å deep: 534.34", "O bonded to 3 Zr, 2.8 Å deep: 534.17"], "structure": {"about": "In Å, with z along the outward normal. The atoms with lines are numbered, and the rest of the species and the slab's nearest atoms follow.", "cell_ang": [[11.97, 0.0, 0.0], [-4.981, 11.115, 0.0], [0.0, 0.0, 25.0]], "atoms": ["Zr1 0.00 0.00 0.00", "N2 -1.06 1.97 -0.01", "C3 -0.46 3.13 0.65", "C4 2.09 -0.36 1.40", "Zr5 -0.51 2.10 -2.34", "O6 -0.56 -1.79 -0.53", "O7 1.13 0.89 -1.39", "O8 -1.59 0.19 -1.96", "C 1.22 -1.40 1.79", "C 0.11 -0.82 2.44", "C 0.30 0.58 2.47", "C 1.53 0.87 1.84", "H 1.36 -2.45 1.58", "H -0.74 -1.36 2.83", "H -0.37 1.30 2.92", "H 1.96 1.85 1.69", "H 3.01 -0.47 0.85", "C -2.48 1.95 0.32", "H -3.01 2.83 -0.06", "H -2.63 1.93 1.41", "H -2.97 1.05 -0.07", "H 0.59 3.23 0.37", "H -0.98 4.04 0.35", "H -0.52 3.06 1.74", "H 1.14 -2.85 -0.45", "Zr -1.02 -2.06 -2.49", "O 0.56 1.25 -3.91", "Zr 2.25 0.16 -3.02", "Zr -3.47 0.47 -2.90", "O 0.93 3.67 -2.26", "O -1.59 3.93 -2.00", "O -2.25 2.09 -3.64", "O 2.02 -3.15 -0.74", "O -3.04 -1.55 -3.35", "O 0.97 -1.43 -2.89", "O -4.47 4.81 -1.33", "O -2.32 -3.61 -1.94", "H -3.96 5.49 -0.87", "O 0.09 -3.89 -2.58", "O -4.57 2.26 -2.58", "O 4.11 0.07 -1.95", "O 3.21 2.12 -3.37", "Zr -3.40 3.91 -3.05", "Zr -0.32 5.46 -2.70", "O -5.34 -0.13 -2.26"]}, "run_times": ["the ground state of a slab in VASP, in PBEsol and then r²SCAN and then HSE06, with its answer to a field (144 atoms): 4,265 s on 16 vCPUs (AMD EPYC).", "a core hole of a slab in VASP, in PBEsol and then r²SCAN and then HSE06, 8 runs (144 atoms): 1,801 to 3,751 s each on 16 vCPUs (AMD EPYC, Intel Xeon)."]}